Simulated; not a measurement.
{"formula": "Ca2Co4Ge3P", "space_group": "P4mm", "property": "plasma frequency and Fermi velocity", "method": {"name": "r²SCAN", "program": "The DFT code and BoltzTraP2 26.3.1", "known_error": "In our tests on 28 metals, its plasma frequencies missed the measured ones by 13% in the median and were mostly too high, most of all in the magnets Fe and FeSn, at 1.7 and 2.6 times the measured."}, "notes": ["BoltzTraP2 interpolated the bands from 315 irreducible k-points. The sums over the Fermi surface are at 300 K, without spin–orbit coupling. The plasma frequency is Drude's, unscreened. All electrons are taken to have one mean free path λ, which isn't calculated. Correlations that make electrons heavier are left out.", "These are the figures of the magnetic order that is given, and can change much with that order.", "The remaining notes are on the crystal's structure and ground state.", "r²SCAN can give a metal moments that are too large, or that the real one lacks, and can choose the wrong order."], "caution": "The crystal's structure or ground state is in some doubt; see the notes after the results.", "structure": {"cell": {"a": 3.921, "c": 10.083}, "sites": [["Ca", "1a", 0, 0, 0], ["Ca", "1b", 0.5, 0.5, 0.4923], ["Co", "2c", 0.5, 0, 0.2344], ["Co", "2c", 0.5, 0, 0.7476], ["Ge", "1a", 0, 0, 0.3583], ["Ge", "1a", 0, 0, 0.6267], ["Ge", "1b", 0.5, 0.5, 0.8674], ["P", "1b", 0.5, 0.5, 0.1355]], "relaxed_in": "r²SCAN", "starting_structure": "a calculated one, made by putting other elements into a structure from the Materials Project or the Crystallography Open Database and relaxing it with the learned potential PET-OMat"}, "values": {"plasma_frequency_eV": 3.77, "rms_fermi_velocity_1e5_m_per_s": 4.59, "resistivity_times_mean_free_path_1e-16_ohm_m2": 16.4, "lowest_plasma_frequency_eV": 3.66, "highest_plasma_frequency_eV": 3.97, "resistivity_times_mean_free_path_along_best_axis_1e-16_ohm_m2": 16.1, "resistivity_times_mean_free_path_along_worst_axis_1e-16_ohm_m2": 17.0, "spin_polarisation_of_current_percent": 10}, "ground_state": {"method": "r²SCAN", "program": "dft", "energy_above_hull_meV_per_atom": 0, "magnetic_order": "ferromagnetic", "kind_of_order_is_decided_in_this_method": false}, "notes_on_the_results": {"notes": ["The plasma frequency is 3.66 eV in the ab plane and 3.97 along c, with a root mean square of 3.77.", "The resistivity times λ is 16.1 × 10⁻¹⁶ Ω m² in the ab plane and 17.0 along c, with a harmonic mean of 16.4.", "The mean plasma frequency is 2.79 eV for the majority spin and 2.53 eV for the minority spin, which add in squares. In these sums the two spins have 0.24 and 0.16 states per eV and atom, with root-mean-square velocities of 4.42 and 4.82 × 10⁵ m/s. With one relaxation time, the current's spin polarisation is 10%, in favour of the majority spin.", "The remaining notes are on the crystal's structure and ground state.", "The magnetic order is undecided, since the lowest states are too close to rank with confidence."]}, "run_times": {"this_property": ["r²SCAN single point with band energies, 5 runs (10 atoms, 588 k-points, spin-polarised): from 28 s (bands at 60 k-points) to 73 s (bands at 320 k-points) on 16 vCPUs, summing to 4.2 min.", "BoltzTraP2, band interpolation and Boltzmann transport, 3 runs (10 atoms): from 7 s (17 bands, 60 irreducible k-points) to 10 s (18 bands, 315 irreducible k-points) on 4 vCPUs (AMD EPYC), summing to 24 s.", "Together these used 69 vCPU-minutes."]}}